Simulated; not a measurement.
{"formula": "CsBe2MoF8", "space_group": "R-3", "property": "magnetic ground state among collinear orders", "method": {"name": "r²SCAN+U (U = 2.7 eV on Mo)", "program": "dft", "known_error": "On oxides and halides with a U in our tests, it told rightly whether a magnet has a net moment or is an antiferromagnet in 158 of 184, missed measured ordered moments by 0.3 μB on average, and gave an order to 10 of 11 that really have none. Its competing phases and elements may have used any of our builds. Put on one zero, their energies agreed within 0.13 meV per atom in nine of ten, but about one magnetic run in fifty ended in another state."}, "notes": ["The moments are spins alone, and a site's is that within a sphere whose radius is about 0.4 of its atom's shortest bond. That holds only a third to three quarters of a 4d or 5d ion's spin.", "The gap in r²SCAN+U may be too narrow, but a U on Mo or W can also open a gap in a crystal that is really a metal."], "caution": "Some of these results are doubtful; see the notes after them.", "structure": {"cell": {"a": 4.957, "c": 26.008}, "sites": [["Cs", "3a", 0, 0, 0], ["Be", "6c", 0, 0, 0.2361], ["Mo", "3b", 0, 0, 0.5], ["F", "6c", 0, 0, 0.2931], ["F", "18f", 0.0255, 0.3851, 0.8805]], "relaxed_in": "r²SCAN+U (U = 2.7 eV on Mo)", "starting_structure": "a calculated one from the Alexandria database"}, "values": {"magnetic_order": "ferromagnetic", "kind_of_order_is_decided_in_this_method": false, "net_moment_μB_per_formula_unit": 3.0, "magnetisation_T": 0.19, "site_moments_μB": {"Mo": 1.78}, "list_of_orders": [{"order": "parallel spins", "energy_meV_per_magnetic_atom": 0}, {"order": "spins opposed in none of the Mo–Mo pairs at 4.96 Å and all at 9.13 Å", "energy_meV_per_magnetic_atom": 0.0}, {"order": "spins opposed in 2/3 of the Mo–Mo pairs at 4.96 Å and 1/3 at 9.13 Å", "energy_meV_per_magnetic_atom": 0.2}, {"order": "spins opposed in 2/3 of the Mo–Mo pairs at 4.96 Å and 2/3 at 9.13 Å", "energy_meV_per_magnetic_atom": 0.2}]}, "ground_state": {"method": "r²SCAN+U", "program": "dft", "energy_above_hull_meV_per_atom": 3}, "notes_on_the_results": {"notes": ["By their coarse meshes of k-points, the list's energies can be several meV off.", "The lowest orders that were compared lie within 1 meV per magnetic atom of each other, so in this method the crystal would order only below about 10 K, if at all, unless other pairs of spins couple more strongly.", "The magnetic order is undecided, since the lowest states are too close to rank with confidence. One of them has opposed spins and no net moment, and the values are for another.", "This is the lowest state found from five collinear starts. The list's distances and energies, per Mo, are from rougher runs with fewer k-points, on the structure relaxed from parallel spins. With the full k-points, and relaxed only where that promised a gain, the best other state lies within 0.1 meV per Mo of it. The list leaves out the state without moments, which lies at +3273."]}}